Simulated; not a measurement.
{"formula": "CuAuS4", "space_group": "P2/c", "property": "infrared spectrum", "method": {"name": "r²SCAN, from the harmonic vibrations at Γ and the Born charges", "program": "dft", "known_error": "In our tests of r²SCAN on 200 measured infrared and Raman lines of 41 crystals, half of the frequencies were within 1.6% and nine in ten within 7%, soft ones worst, but no intensity was compared with a measurement."}, "notes": ["By symmetry, the optical modes are 7Ag + 8Bg, seen in Raman spectra alone; and 9Au + 9Bu, seen in infrared spectra alone.", "Only a few kinds of bond are examined in naming a mode's motion, so it may also stretch others.", "The lines are at their harmonic, transverse frequencies. Stability away from Γ wasn't calculated. Intensities are areas, averaged over directions and for a mole of the formula as it's written. A relative one has the largest as 100, and is null where symmetry forbids the line. Brackets give the direction of the field that is absorbed. Only the main shares of the kinetic energy are given.", "The values leave out spin–orbit coupling.", "The remaining notes are on the crystal's structure and ground state.", "r²SCAN puts Cu's and Ag's filled d levels too high, so such a compound's gap is typically 0.6 to 1.1 eV too narrow, and can close."], "caution": "Some of these results are doubtful; see the notes after them.", "values": {"infrared_active_lines": 18, "strongest_line_cm-1": null}, "structure": {"cell": {"a": 7.634, "b": 4.256, "c": 8.41, "beta": 123.22}, "sites": [["Cu", "2e", 0, 0.0489, 0.25], ["Au", "2b", 0.5, 0.5, 0], ["S", "4g", 0.1952, 0.3904, 0.1919], ["S", "4g", 0.2803, 0.1353, 0.0341]], "relaxed_in": "r²SCAN", "starting_structure": "a calculated one from the Alexandria database"}, "ground_state": {"method": "r²SCAN", "program": "dft", "energy_above_hull_meV_per_atom": 37, "magnetic_order": "none"}, "notes_on_the_results": {"notes": ["In r²SCAN the gap is only 0.17 eV, under the 0.3 eV that we ask of an infrared spectrum. So the spectrum's numbers are only as calculated, and none but the number of lines counts as a value.", "The Born charges, as means over directions and each element's atoms, are 0.83 for Cu, 0.67 for Au and −0.37 for S. A line's dipole needn't follow from the mean Born charges, since their principal values run from 0.45 to 1.57 for Cu, from −0.13 to 1.34 for Au and from −1.29 to 0.46 for S."]}, "run_times": {"this_property": ["r²SCAN DFPT Γ-point phonons, permittivity and Born charges with their ground state (12 atoms, 168 k-points, 600-point k-mesh for the density and further k-points of its own for the field's response): 3.6 min on 16 vCPUs (Intel Xeon)."]}}